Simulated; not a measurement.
{"formula": "Li2SrSnSe4", "space_group": "I-42m", "property": "relaxed structure and formation energy", "method": {"name": "r²SCAN+rVV10", "program": "dft"}, "notes": ["A learned potential took the relaxation's first steps, and DFT finished it. No distortion of lower symmetry was looked for, except any that an order of spins or orbitals brings, so the crystal may be unstable against one.", "The values with spin–orbit coupling rest on a further run, with no atom moved. All the others leave it out.", "The hull is built from a list of measured and predicted phases of these elements, in the same method. Most of those were relaxed by a learned potential and then loosely by DFT, which in a few left the potential's cell as it was.", "Our list of phases has no other structure of this formula, so none was compared.", "The gap in r²SCAN+rVV10 is typically 20 to 30% too narrow, by our tests."], "structure": {"cell": {"a": 7.02, "c": 8.184}, "sites": [["Li", "4d", 0, 0.5, 0.25], ["Sr", "2a", 0, 0, 0], ["Sn", "2b", 0, 0, 0.5], ["Se", "8i", 0.2089, 0.2089, 0.3242]], "relaxed_in": "r²SCAN+rVV10", "before_relaxation": {"source": "a calculated one, made by putting other elements into a structure from the Materials Project or the Crystallography Open Database and relaxing it with the learned potential PET-OMat", "space_group": "I-42m", "cell": {"a": 7.07, "c": 8.374}, "sites": [["Li", "4d", 0, 0.5, 0.25], ["Sr", "2a", 0, 0, 0], ["Sn", "2b", 0, 0, 0.5], ["Se", "8i", 0.2089, 0.2089, 0.3237]]}}, "values": {"formation_energy_eV_per_atom": -1.324, "energy_above_hull_meV_per_atom": 0, "cohesive_energy_eV_per_atom": 3.76, "band_gap_eV": 2.05, "gap_is_direct": true, "least_direct_gap_eV": 2.05, "density_g_per_cm3": 4.41, "volume_Å3_per_atom": 25.21, "magnetic_order": "none", "formation_energy_with_spin_orbit_eV_per_atom": -1.322, "band_gap_with_spin_orbit_eV": 2.05, "least_direct_gap_with_spin_orbit_eV": 2.05, "dimensions_of_bonding": 3, "is_polar": false, "nearest_neighbours_Å": {"Sn–Se": 2.52, "Li–Se": 2.59, "Sr–Se": 3.23}, "neighbours": {"Li": "4 Se at 2.59 Å [LiSe₄, with angles of 93 and 153°]", "Sr": "8 Se (4 at 3.23 and 4 at 3.37 Å) [SrSe₈ triangular dodecahedron]", "Sn": "4 Se at 2.52 Å [SnSe₄ tetrahedron]", "Se": "1 Sn at 2.52 Å, 2 Li at 2.59 Å and 2 Sr at 3.23 and 3.37 Å"}, "lowest_mixture_of_other_formulas": [{"formula": "Li2SnSe3", "space_group": "Cc", "share_of_atoms": 0.75, "formation_energy_eV_per_atom": -0.949, "structure_is_from": "the Materials Project"}, {"formula": "SrSe", "space_group": "Fm-3m", "share_of_atoms": 0.25, "formation_energy_eV_per_atom": -2.388, "structure_is_from": "the Materials Project"}], "energy_above_that_mixture_meV_per_atom": -16}, "notes_on_the_results": {"notes": ["Through its 4 Se, Li shares edges with 4 Sr, and corners with 4 Li (Li–Se–Li 147°) and 4 Sn. Through its 8 Se, Sr shares edges with 8 Li and 2 Sn, and corners with 8 Sr and 4 Sn. Through its 4 Se, Sn shares edges with 2 Sr, and corners with 8 Li and 4 Sr.", "The formation energy is relative to bcc Li, fcc Sr (ferromagnetic in r²SCAN+rVV10, unlike the real metal; the moments lower that metal by about 8 meV per Sr atom), grey Sn and trigonal Se.", "The relaxed crystal is itself among the listed phases, one from our own calculations.", "No moments survive from a start with parallel spins.", "The band gap is direct, at the zone-boundary point k = (0, 0, 1). Here k is in the reciprocal axes of the conventional cell."], "on_the_method": {"known_error": "On compounds with a large volume per atom in our tests, it missed measured formation enthalpies by 0.06 eV per atom and volumes by 1.7% on average. Its competing phases and elements may have used any of our builds. Put on one zero, their energies agreed within 0.13 meV per atom in nine of ten, but about one magnetic run in fifty ended in another state."}}, "run_times": {"relaxation_and_ground_state": ["The learned potential PET-MAD, first guess at the structure, which DFT may not use (8 atoms): 16 s on 4 vCPUs (Intel Xeon).", "r²SCAN+rVV10 single point, 3 runs (8 atoms): from 7 s (3×3×3 k-mesh) to 18 s (75 k-points, spin-polarised) on 4 vCPUs (Intel Xeon), summing to 39 s.", "r²SCAN+rVV10 relaxation (8 atoms, 75 k-points, 5 steps): 12 s on 4 vCPUs (Intel Xeon).", "r²SCAN+rVV10 single point with band energies, 2 runs (8 atoms, 75 k-points): 11 s (bands at 10 k-points) and 22 s (bands at 59 k-points) on 4 vCPUs (Intel Xeon).", "r²SCAN+rVV10+SOC single point with band energies (8 atoms, 3×3×3 k-mesh, bands at 7 k-points): 19 s on 4 vCPUs (Intel Xeon).", "Together these used 7.9 vCPU-minutes."]}}